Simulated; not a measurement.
{"formula": "Rb3K2OsO6", "space_group": "C2/m", "property": "electric field gradients and quadrupole couplings", "method": {"name": "r²SCAN", "program": "dft", "known_error": "These runs use the DFT code's usual PAW data, as the ground state did."}, "notes": ["The gradients are for atoms at rest. Vzz is the tensor's principal value of largest size. A coupling is the size of eQVzz/h, for the isotope's tabulated quadrupole moment Q (Stone, IAEA, INDC(NDS)-0833, 2021). A site's number counts its element's sites in the structure's order.", "Spin–orbit coupling is left out, which can move the gradients at and beside Os. In our tests it moved some heavy elements' by next to nothing, and Bi's in Bi₂Se₃ by over half.", "We haven't compared a gradient at Os with measurement, so the known error doesn't cover it.", "The gradient at Os depends on how its open d shell is filled, which spin–orbit coupling, left out here, can change. In our tests on four salts of Fe with nearly degenerate d orbitals, the splittings were mostly 1.6 to 3 times too large.", "The remaining notes are on the crystal's structure and ground state.", "The magnetic orders were compared without spin–orbit coupling, which is strong on Os, and can change which is lowest.", "r²SCAN can choose the wrong magnetic order, or give one to a crystal that really has none."], "caution": "Some of these results are doubtful; see the notes after them.", "values": {"sites": {"Rb1": {"Vzz_1e21_V_per_m2": -15.5, "asymmetry": 0.26, "isotope": "87Rb", "quadrupole_coupling_size_MHz": 49.9, "highest_NQR_line_MHz": 25.3}, "Rb2": {"Vzz_1e21_V_per_m2": -9.69, "asymmetry": 0.43, "isotope": "87Rb", "quadrupole_coupling_size_MHz": 31.3, "highest_NQR_line_MHz": 16.1}, "K": {"Vzz_1e21_V_per_m2": 4.19, "asymmetry": 0.11, "isotope": "39K", "quadrupole_coupling_size_MHz": 6.11, "highest_NQR_line_MHz": 3.06}, "Os": {"Vzz_1e21_V_per_m2": 19.6, "asymmetry": 0.03, "Vzz_axis": "towards a neighbouring O", "isotope": "189Os", "quadrupole_coupling_size_MHz": 407, "highest_NQR_line_MHz": 203}, "O1": {"Vzz_1e21_V_per_m2": 5.69, "asymmetry": 0.97, "isotope": "17O", "quadrupole_coupling_size_MHz": 3.52, "highest_NQR_line_MHz": 0.936}, "O2": {"Vzz_1e21_V_per_m2": 5.62, "asymmetry": 0.98, "isotope": "17O", "quadrupole_coupling_size_MHz": 3.48, "highest_NQR_line_MHz": 0.923}}}, "structure": {"cell": {"a": 6.408, "b": 10.975, "c": 6.424, "beta": 109.59}, "sites": [["Rb", "2a", 0, 0, 0], ["Rb", "4g", 0, 0.3285, 0], ["K", "4h", 0, 0.1656, 0.5], ["Os", "2d", 0, 0.5, 0.5], ["O", "4i", 0.3177, 0, 0.6857], ["O", "8j", 0.1828, 0.3777, 0.6803]], "relaxed_in": "r²SCAN", "starting_structure": "a calculated one from the Alexandria database"}, "ground_state": {"method": "r²SCAN", "program": "dft", "energy_above_hull_meV_per_atom": 0, "magnetic_order": "ferromagnetic", "kind_of_order_is_decided_in_this_method": false}, "notes_on_the_results": {"notes": ["By Löwdin's projections in the DFT code, Os's d orbitals hold 5.50 electrons, and dxy + dx²−y² − (dxz + dyz)/2 − dz² is +0.38, with z along the axis of Vzz. These counts move charge from anions to cations, so they compare only between sites with like neighbours, and to about 0.03 electron. A positive imbalance makes Vzz more positive, but uneven p orbitals, which aren't counted, often outweigh it.", "The gradients are those of the magnetic state, whose order, uneven filling of the orbitals or slight distortion can give a site a gradient or an asymmetry that the structure's symmetry forbids. Where it makes a site's atoms differ, the largest is given. Vzz runs from +2.98 to +5.62 at O2. An NQR line leaves out the hyperfine field of that order, which would split it.", "Where the asymmetry is near 1, Vzz's sign and axis say little.", "The remaining notes are on the crystal's structure and ground state.", "The magnetic order is undecided, since an order that lay near or below parallel spins in rougher runs has no final run on this structure.", "A distortion to a lower symmetry strains the crystal by up to 0.5% and shifts atoms by up to 0.04 Å, which is averaged out in the structure that is given.", "Without a U, the gap in r²SCAN of a compound with moments on an open d shell can be several times too narrow."]}, "run_times": {"this_property": ["r²SCAN single point with electric field gradients (24 atoms, 256 k-points, spin-polarised): 74 s on 16 vCPUs (Intel Xeon).", "r²SCAN single point (24 atoms, 256 k-points, spin-polarised): 5.1 min on 16 vCPUs (Intel Xeon).", "Together these used 1.7 vCPU-hours."]}}